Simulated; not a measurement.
{"formula": "BaLaGaS4", "space_group": "P2_1/m", "property": "lattice thermal conductivity", "of": {"temperature_K": 300}, "method": {"name": "harmonic phonons by finite displacements in r²SCAN+rVV10", "program": "Our DFT code for the forces and phonopy 4.13 for the interpolation, with our own scripts for the force constants and sums", "known_error": "In our tests of r²SCAN, 11 of 136 crystals with a measured structure had an imaginary mode, and in 7 crystals whose lowest mode was at 20i to 73i cm⁻¹, VASP's lay within 9 cm⁻¹ of it."}, "notes": ["The remaining notes are on the crystal's structure and ground state.", "The gap in r²SCAN+rVV10 is typically 20 to 30% too narrow, by our tests."], "caution": "Some of these results are doubtful; see the notes after them.", "structure": {"cell": {"a": 6.636, "b": 6.661, "c": 8.529, "beta": 108.08}, "sites": [["Ba", "2e", 0.2369, 0.25, 0.4342], ["La", "2e", 0.2712, 0.25, 0.9452], ["Ga", "2e", 0.723, 0.25, 0.8125], ["S", "2e", 0.9171, 0.25, 0.6379], ["S", "2e", 0.9212, 0.25, 0.0805], ["S", "4f", 0.4923, 0.5087, 0.7655]], "relaxed_in": "r²SCAN+rVV10", "starting_structure": "a calculated one from the Alexandria database"}, "values": {"conductivity_W_per_m_K": null}, "ground_state": {"method": "r²SCAN+rVV10", "program": "our DFT code", "energy_above_hull_meV_per_atom": 4, "magnetic_order": "none"}, "notes_on_the_results": {"notes": ["No conductivity was calculated, since the Boltzmann equation needs every phonon to be real.", "There are imaginary modes at 4 of the 8 wavevectors that were calculated. The lowest calculated mode is 55i cm⁻¹ at Γ. It has 77% of its kinetic energy on S and 21% on La, and moves the atoms mostly along b. S moves furthest. So the crystal would distort at 0 K, unless zero-point motion prevents it. Heat can make such a structure stable, which harmonic phonons can't show."]}, "run_times": {"this_property": ["Our DFT code, r²SCAN+rVV10 single point, 110 runs: from 12 s (14 atoms, 96 k-points) to 46 s (28 atoms, 48 k-points) on 16 vCPUs (AMD EPYC), summing to 51 min.", "Our DFT code, r²SCAN DFPT permittivity and Born charges with their ground state (14 atoms, 48 k-points, further k-points of its own for the field's response): 49 s on 16 vCPUs (AMD EPYC).", "phonopy, phonon spectrum and thermal properties from given force constants (14 atoms): 4 s on 4 vCPUs (AMD EPYC).", "phonopy, phonon density of states from given force constants (14 atoms): 3 s on 4 vCPUs (AMD EPYC).", "Together these used 14 vCPU-hours."]}}